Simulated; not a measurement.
{"defect": "a vacancy of N", "place": "4.5 Å inside the electrode from interface 1", "stack": "amorphous HfO₂ between TaN(001) electrodes", "series": ["A vacancy of N, in a stack of amorphous HfO₂ between TaN(001) electrodes, by its depth"], "model": "The clean cell has 301 atoms and an area of 126 Å², with sides of 11.2 and 11.2 Å. It repeats the electrode and the oxide with no vacuum, so it's a shorted capacitor with two interfaces, whose outer planes of metal are 18.6 Å apart. The electrode is 5 atomic planes of stoichiometric rock-salt TaN(001). It has r²SCAN's lattice. The oxide has its exact formula, with no further oxygen for the electrode. So thin a glass lies partly in layers along the electrodes. The learned potential PET-MAD melted the oxide and cooled it over 19 ps to its bulk's density, with springs that kept the electrode whole and the layers from mixing. r²SCAN took the lowest of 3 such stacks, moved oxygen between its faces and its middle to let out a frozen charge, tried 28 local disturbances on it (none of the last round lowered it by over 0.06 eV), and relaxed its atoms and period. It is one model, and a real interface has many structures. A barrier comes from a straight line through the oxide's inner potentials, extended towards the metal, though in a glass they can bend. ", "method": "Plane-wave PAW DFT, with waves that fade out about a cutoff of 510 eV and end at 561, a shifted 2×2×1 k-mesh and 0.2 eV of Gaussian smearing, extrapolated to none. The meta-GGA r²SCAN relaxed all the atoms. The screened hybrid HSE06, the meta-GGA LAK and the GGA PBEsol are single points on its structures. Each functional's last run had a search for lower electronic states, and a free spin unless a note says otherwise. A hybrid gives the oxide the widest gap of these, and is the least suited to the metal. The learned potential PET-MAD relaxed 16 starts at this site. r²SCAN relaxed 1 of the resulting forms. Before r²SCAN's lowest form was chosen, another learned potential relaxed 64 distortions of the best so far, which gave no new form to try. The lattice is the clean stack's. Every formation energy includes r²SCAN's step to a 4×4×1 mesh, which is +0.06 eV. The oxide's band edges are its bulk's in the same functional, lined up by the potential at its inner atoms. A glass's lie in the tails of its bands. The cell is neutral, so any charge on the defect comes from the electrodes, whose Fermi level sets it. Every value is for this cell's 8.0 × 10¹³ defects per cm², with no correction to a lone defect. Inside the oxide that density favours smaller charges, lowers a positive defect's levels and raises a negative one's. No value has vibrations or temperature.", "known_errors": "Against 10 measured barriers for electrons, in stacks with stoichiometric interfaces, HSE06 was 1.34 eV off on average (42% of their size), mostly too low. That failed our check, as it did no better between like cases than predicting no change. Against 8 measured barriers for electrons, in stacks with oxidised interfaces, HSE06 was 0.80 eV off on average (25% of their size), mostly too low. That failed our check, as it did no better between like cases than predicting no change. A defect's shift of the barrier had the measured sign in 9 of 9 cases in HSE06, as a median over sites, though 7 of those medians were under 0.1 eV. No formation energy or size of a shift was checked. Where this model's barriers differ from a real gate's, a defect inside the oxide can take another charge there, and its energy differs by about its charge times that. In r²SCAN, doubling the cell's area (at one k-point) lowered the formation energies of charged defects inside the oxide by 0.07 to 0.21 eV in HfO₂ (four cases, averaging 3.5% of their mean size) and by 0.4 to 0.5 eV in SiO₂ (three, 23%). It moved two in amorphous Al₂O₃ by −0.1 and +0.7 eV, the second of which had rebuilt the small cell's glass, and two at an interface by up to 0.06 eV. A harder search, from other random starts, agreed within 0.02 eV in 22 of 23 sampled cases, and lowered one O vacancy in a glass by 1.4 eV (23%). Both used only PET-MAD. Further starts from another learned potential lowered 5 of 50 cases by over 0.1 eV, by a median of 0.4 eV (19%) and up to 4.8, and the method says whether this case had those. No search annealed, so a lower form can still be missed, above all in a glass.", "conventions": "A formation energy exchanges atoms with N₂ molecules. Edges and peaks count from the Fermi level, and the near atoms' places from the defect, with z rising through the oxide from interface 1 to 2. The barrier runs from the Fermi level to the oxide's conduction edge. The bands' shift fades towards a far electrode because the two are shorted. The barrier's shift follows that of the bands back to the nearer interface, and a positive one raises the electrode's effective work function.", "the_site_in_the_clean_stack_in_r²SCAN": [{"atom": "N60", "bonds_angstrom": ["Ta 2.20", "Ta 2.21", "Ta 2.22", "Ta 2.22", "Ta 2.23", "Ta 2.30"], "bader_charge": -1.85}], "formation_energy_eV": {"HSE06": 0.81, "LAK": 0.49, "r²SCAN": 1.03, "PBEsol": 1.42}, "shift_of_that_barrier_eV": {"HSE06": -0.01, "LAK": -0.01, "r²SCAN": 0.0, "PBEsol": 0.0}, "agreement_of_the_functionals": {"formation_energy": "the same sign in all, with a spread of 0.93 eV, or 99% of its mean size", "shift_of_the_barrier": "within 0.02 eV of zero in all, with a spread of 0.01 eV"}, "relaxed_structure": {"r²SCAN": {"bonds_angstrom": {"Ta94": {"N90": 2.14, "N82": 2.19, "N89": 2.24, "N83": 2.26, "N112": 2.26}, "Ta72": {"N38": 2.2, "N68": 2.2, "N90": 2.21, "N61": 2.28, "N69": 2.29}, "Ta42": {"N37": 2.18, "N38": 2.19, "N31": 2.19, "N30": 2.23, "N8": 2.25}, "Ta64": {"N30": 2.15, "N54": 2.16, "N59": 2.18, "N82": 2.18, "N70": 2.4}, "Ta71": {"N89": 2.2, "N37": 2.24, "N59": 2.25, "N68": 2.26, "N53": 2.39}, "Ta65": {"N83": 2.19, "N61": 2.22, "N55": 2.29, "N54": 2.3, "N31": 2.33}}, "distances_across_the_vacancy_angstrom": {"Ta64–Ta65": {"now": 2.88, "clean": 2.88}, "Ta42–Ta65": {"now": 2.88, "clean": 2.89}, "Ta94–Ta72": {"now": 2.84, "clean": 2.96}, "Ta42–Ta64": {"now": 2.87, "clean": 3.09}, "Ta94–Ta65": {"now": 2.9, "clean": 3.11}, "Ta72–Ta65": {"now": 2.94, "clean": 3.18}}, "largest_move_of_a_host_atom_angstrom": {"within 5 Å": 0.3, "beyond": 0.13}, "near_atoms_angstrom": {"Ta71": [0.43, -1.89, -0.02], "Ta72": [-1.97, -0.3, 0.04], "Ta42": [0.01, 0.13, -2.01], "Ta94": [0.0, 0.14, 2.03], "Ta64": [2.02, 0.57, -0.01], "Ta65": [-0.37, 2.17, -0.01], "N89": [0.5, -2.04, 2.17], "N68": [-1.74, -2.49, 0.1], "N38": [-2.12, -0.39, -2.15], "N59": [2.65, -1.51, 0.09], "N37": [0.46, -2.0, -2.27], "N90": [-2.02, -0.54, 2.24], "N82": [2.16, 0.48, 2.16], "N30": [2.2, 0.51, -2.15], "N61": [-2.57, 1.9, -0.11], "N83": [-0.46, 2.35, 2.17], "N31": [-0.43, 2.25, -2.33], "N54": [1.85, 2.71, 0.2], "N8": [0.05, 0.07, -4.25], "N69": [-4.21, -0.11], "N112": [0.0, 0.1, 4.3], "N53": [0.91, -4.22, -0.06], "N55": [-0.86, 4.4, 0.11], "N70": [4.38, 0.98, -0.04]}}}, "electrons": {"HSE06": {"oxide_edges_nearest_the_defect_in_the_clean_stack_eV": {"valence": -4.27}, "bader_charges": {"Ta94": 1.55, "Ta72": 1.51, "Ta42": 1.57, "Ta64": 1.62, "Ta71": 1.4, "Ta65": 1.39}, "their_changes_from_the_clean_stack": {"Ta94": -0.47, "Ta72": -0.39, "Ta42": -0.51, "Ta64": -0.47, "Ta71": -0.5, "Ta65": -0.26}, "spin_on_the_near_atoms_muB": 0.0, "shift_of_the_oxide's_bands_eV_by_distance_from_that_interface": {"4 Å": -0.01, "7 Å": -0.01, "9 Å": 0.0, "12 Å": 0.0, "15 Å": 0.01}}, "LAK": {"oxide_edges_nearest_the_defect_in_the_clean_stack_eV": {"valence": -3.64}, "bader_charges": {"Ta94": 1.61, "Ta72": 1.56, "Ta42": 1.63, "Ta64": 1.67, "Ta71": 1.45, "Ta65": 1.45}, "their_changes_from_the_clean_stack": {"Ta94": -0.49, "Ta72": -0.4, "Ta42": -0.53, "Ta64": -0.49, "Ta71": -0.52, "Ta65": -0.27}, "spin_on_the_near_atoms_muB": 0.0, "shift_of_the_oxide's_bands_eV_by_distance_from_that_interface": {"4 Å": 0.0, "7 Å": 0.0, "9 Å": 0.0, "12 Å": 0.0, "15 Å": 0.01}}, "r²SCAN": {"oxide_edges_nearest_the_defect_in_the_clean_stack_eV": {"valence": -3.52}, "bader_charges": {"Ta94": 1.53, "Ta72": 1.49, "Ta42": 1.55, "Ta64": 1.59, "Ta71": 1.39, "Ta65": 1.38}, "their_changes_from_the_clean_stack": {"Ta94": -0.45, "Ta72": -0.38, "Ta42": -0.5, "Ta64": -0.46, "Ta71": -0.49, "Ta65": -0.26}, "spin_on_the_near_atoms_muB": 0.0, "shift_of_the_oxide's_bands_eV_by_distance_from_that_interface": {"4 Å": 0.0, "7 Å": 0.0, "9 Å": 0.0, "12 Å": 0.0, "15 Å": 0.01}}, "PBEsol": {"oxide_edges_nearest_the_defect_in_the_clean_stack_eV": {"valence": -3.16}, "bader_charges": {"Ta94": 1.45, "Ta72": 1.41, "Ta42": 1.47, "Ta64": 1.51, "Ta71": 1.32, "Ta65": 1.31}, "their_changes_from_the_clean_stack": {"Ta94": -0.42, "Ta72": -0.36, "Ta42": -0.47, "Ta64": -0.43, "Ta71": -0.46, "Ta65": -0.25}, "spin_on_the_near_atoms_muB": 0.0, "shift_of_the_oxide's_bands_eV_by_distance_from_that_interface": {"4 Å": 0.0, "7 Å": 0.0, "9 Å": 0.01, "12 Å": 0.01, "15 Å": 0.01}}}, "run_times": ["search of the defect's forms with the learned potential PET-MAD (300 atoms): 255 s on 16 vCPUs (AMD EPYC).", "relaxation with r²SCAN, 2 runs (300 to 301 atoms): 140 to 612 s each on 32 vCPUs (AMD EPYC).", "single point with r²SCAN, 4 runs (300 to 301 atoms): 437 to 1,266 s each on 32 vCPUs (AMD EPYC).", "relaxations with a learned potential, and not DFT (300 atoms): 11 s on one shared H100.", "single point with HSE06, 2 runs (300 to 301 atoms): 314 to 332 s each on one H200.", "single point with LAK, 2 runs (300 to 301 atoms): 1,322 to 2,091 s each on 32 vCPUs (AMD EPYC).", "single point with PBEsol, 2 runs (300 to 301 atoms): 747 to 1,231 s each on 32 vCPUs (AMD EPYC)."]}